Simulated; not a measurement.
{"formula": "C15H6F4INO", "space_group": "P2_1", "property": "band gap", "method": {"name": "HSE06, without phonons or spin–orbit coupling, but for the values that name the coupling", "program": "dft", "known_error": ""}, "notes": ["The change that spin–orbit coupling makes to the gap is from HSE06 made self-consistent with it.", "Coordinates of k are in the reciprocal axes of the conventional cell."], "structure": {"cell": {"a": 4.539, "b": 10.95, "c": 12.872, "beta": 90.36}, "sites": [["C", "2a", 0.0108, 0, 0.4791], ["C", "2a", 0.0129, 0.5955, 0.3517], ["C", "2a", 0.0689, 0.819, 0.963], ["C", "2a", 0.1055, 0.008, 0.5804], ["C", "2a", 0.205, 0.5809, 0.5604], ["C", "2a", 0.2219, 0.7912, 0.8735], ["C", "2a", 0.2244, 0.6749, 0.3871], ["C", "2a", 0.3091, 0.5792, 0.6649], ["C", "2a", 0.3257, 0.6852, 0.059], ["C", "2a", 0.323, 0.671, 0.4914], ["C", "2a", 0.3736, 0.253, 0.3705], ["C", "2a", 0.4389, 0.7009, 0.8781], ["C", "2a", 0.4626, 0.254, 0.4722], ["C", "2a", 0.4897, 0.6473, 0.975], ["C", "2a", 0.4935, 0.1667, 0.3023], ["H", "2a", 0.0647, 0.1002, 0.728], ["H", "2a", 0.1058, 0.9323, 0.4278], ["H", "2a", 0.276, 0.9467, 0.6079], ["H", "2a", 0.2131, 0.3176, 0.341], ["H", "2a", 0.3202, 0.7425, 0.3358], ["H", "2a", 0.3702, 0.3198, 0.5259], ["O", "2a", 0.3842, 0.168, 0.2004], ["N", "2a", 0.1174, 0.7683, 0.0538], ["I", "2a", 0.1721, 0.443, 0.7689], ["F", "2a", 0.1421, 0.4036, 0.0426], ["F", "2a", 0.166, 0.852, 0.7858], ["F", "2a", 0.306, 0.0609, 0.0148], ["F", "2a", 0.3777, 0.6341, 0.151]], "relaxed_in": "r²SCAN+rVV10", "starting_structure": "a measured one from the Crystallography Open Database"}, "values": {"band_gap_eV": 3.71, "gap_type": "indirect, but nearly direct", "valence_top_at": "zone-boundary point k = (0.5, 0, 0)", "conduction_bottom_at": "Γ", "least_direct_gap_eV": 3.72, "least_direct_gap_at": "Γ", "band_gap_with_spin_orbit_eV": 3.7, "gap_type_with_spin_orbit": "direct, or nearly so", "least_direct_gap_with_spin_orbit_eV": 3.7}, "ground_state": {"method": "r²SCAN+rVV10", "program": "dft", "energy_above_hull_meV_per_atom": 356, "band_gap_eV": 3.05, "band_gap_with_spin_orbit_eV": 3.02, "magnetic_order": "none"}, "run_times": {"this_property": ["HSE06 single point with band energies, 2 runs (56 atoms): 89 s (6 k-points, bands at 2 k-points) and 2.3 min (8 k-points, bands at 5 k-points) on 16 vCPUs (Intel Xeon).", "HSE06+SOC single point with band energies (56 atoms, 6 k-points, bands at 2 k-points): 3.6 min on 32 vCPUs (Intel Xeon).", "Together these used 2.9 vCPU-hours."]}}